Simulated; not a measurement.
{"material": "Pm-3m ScAl₃(100) on Pm-3m RuAl(110)", "family": "joints between two conductors", "design": {"substrate": "RuAl", "film": "ScAl3", "fit": 1}, "method": "One abrupt interface between two stoichiometric slabs in vacuum, at 0 K, with the film strained to the substrate. Indices are on the axes of each space group's standard setting. Each crystal was relaxed beforehand in r²SCAN+rVV10 in VASP. The learned potential PET-MAD ranked its faces and endings, and with D3 chose the arrangement, and but for magnetic metals and some other magnets set the film's thinning and inner displacements and each slab's far face, which DFT holds as they are. r²SCAN+rVV10 in our DFT code (PAW, 480 eV, dipole correction) relaxed up to 6 Å on each side of the interface, and the same atoms of each slab alone, for up to three pairs of endings. The values are those of the pair with the highest work of separation less the cost of its two cuts, which is the potential's less what the bare slabs gain in DFT.", "check_against_measurements": {"summary": "The works were compared with published values for 30 pairs. The 6 pairs of solid elements, whose values rest on estimated surface energies, were 0.27 J/m² off (root mean square), but the 24 of a metal on a carbide, nitride or boride, mostly measured as liquid drops and then raised by 28% (the median by which the solid metals' calculated surface energies exceed their liquids' measured surface tensions), were 1.3 J/m² too high on average, and their differences hardly beat predicting none (1.15 against 1.26 J/m²). The work functions of 41 faces, nearly all of elements, were 0.31 eV off, and 0.11 eV too low on average. Works between other compounds, and the distance, are unchecked. About a fifth of the library was added after this comparison: most of its magnets, ordered alloys and semimetals, every crystal of over 24 atoms, and those with Pr, Nd or a noble gas.", "properties": {"work of separation": {"bar": "missed, with an error in a change of 1.18 J/m², against a bar of 0.45 and 1.44 for predicting no change", "least_change_taken_as_resolved": "1.45 J/m²"}, "contact potential": {"bar": "missed, with an error in a change of 0.41 eV, against a bar of 0.30 and 0.82 for predicting no change", "least_change_taken_as_resolved": "0.45 eV"}}}, "warnings": ["Nothing tests how far the two crystals would react in time, or whether this interface could be grown. Other faces, endings or oxygen contents can give very different values."], "caution": "Some of these results are doubtful; see the notes after them.", "substrate": {"formula": "RuAl", "space_group": "Pm-3m", "lattice_lengths_A": [2.979, 2.979, 2.979], "face": "(110)", "cells_in_the_ending": 1, "outer_planes_before_relaxing": "RuAl, RuAl at 2.1 Å", "on_the_relaxed_bare_face": "each element's outermost atom lies at a depth of 0.0 Å for Ru and 0.0 Å for Al", "bare_work_function_eV": 4.82}, "film": {"formula": "ScAl3", "space_group": "Pm-3m", "lattice_lengths_A": [4.079, 4.079, 4.079], "face": "(100)", "cells_in_the_ending": 1, "outer_planes_before_relaxing": "Al₂, ScAl at 2.0 Å", "on_the_relaxed_bare_face": "each element's outermost atom lies at a depth of 0.0 Å for Al and 2.1 Å for Sc", "note": "The lattice lengths are the unstrained crystal's, and the bare levels the strained film's.", "bare_work_function_eV": 4.47}, "fit": "3 cells of ScAl₃(100) on 4 of RuAl(110), with [011] along [001], in 50.2 Å² and 84 atoms; the film is strained by +3.3% and −2.6% in the plane and −0.1% along its normal", "values": {"work_of_separation_J_per_m2": 4.14, "shortest_distance_across_A": 2.52, "contact_potential_eV": -0.36}, "standard_errors": {}, "definitions": {"work_of_separation_J_per_m2": "The energy to part the interface into two relaxed slabs, with the film still strained.", "shortest_distance_across_A": "The shortest distance between an atom of the substrate and one of the film.", "contact_potential_eV": "The film's work function less the substrate's, on the bare faces that join."}, "search": ["the learned potential PET-MAD, with D3's dispersion, relaxed 32 placings of 2 pairs of endings, and has a work of separation of 4.40 J/m² for this one", "RuAl ends, before relaxing and in one cell of its face, in RuAl, RuAl at 2.1 Å", "ScAl₃ ends, before relaxing and in one cell of its face, in Al₂, ScAl at 2.0 Å"], "other_endings": ["in the same DFT with ScAl₃ ending in ScAl, Al₂ at 2.0 Å, which ranks 0.53 J/m² behind: contact potential −1.01 eV and work of separation 3.58 J/m², with a bare work function of 3.82 eV for ScAl₃ and Al–Ru nearest across (its joined cell's furthest atom, of Ru, moved 0.33 Å)"], "bonding": "shortest distance across 2.52 Å (Al–Ru, the film's atom first); contacts within 1.17 times their covalent radii and 0.7 Å of both atoms' shortest: Al–Ru 23.9 per nm² at 2.52–2.76 Å, Al–Al 15.9 per nm² at 2.67–2.75 Å", "structure": {"cell_A": [[-5.957, 0.0, 0.0], [-2.979, -8.425, 0.0], [0.0, 0.0, 36.0]], "symbols": "Ru Al Ru Al Ru Al Ru Al Ru Al Ru Al Ru Al Ru Al Ru Al Ru Al Ru Al Ru Al Ru Al Ru Al Ru Al Ru Al Ru Al Ru Al Ru Al Ru Al Ru Al Ru Al Ru Al Ru Al Sc Al Al Al Sc Al Al Al Sc Al Al Al Sc Al Al Al Sc Al Al Al Sc Al Al Al Sc Al Al Al Sc Al Al Al Sc Al Al Al", "substrate_atoms": 48, "positions_from_the_learned_potential_A": [[-5.95, -2.11, 6.56], [-4.46, -4.22, 6.59], [-5.96, -4.22, 8.66], [-4.47, -2.11, 8.63], [-5.96, -2.11, 10.73], [-4.47, -4.21, 10.75], [-5.96, -4.23, 12.85], [-4.47, -2.11, 12.79], [-5.96, -2.11, 14.86], [-4.48, -4.22, 14.98], [-5.96, -4.13, 17.36], [-4.47, -2.11, 16.8], [-2.98, -2.11, 6.56], [-7.44, -4.22, 6.59], [-2.98, -4.22, 8.66], [-1.49, -2.11, 8.63], [-2.98, -2.11, 10.73], [-7.45, -4.21, 10.75], [-2.98, -4.22, 12.85], [-1.49, -2.11, 12.79], [-2.98, -2.11, 14.86], [-7.44, -4.22, 14.98], [-2.98, -4.17, 17.18], [-1.49, -2.11, 16.8], [-5.95, -6.32, 6.56], [-1.49, -0.0, 6.59], [-2.98, -0.0, 8.66], [-4.47, -6.32, 8.63], [-5.96, -6.32, 10.73], [-1.49, -0.0, 10.75], [-5.96, -8.41, 12.85], [-4.47, -6.32, 12.83], [-5.96, -6.32, 14.96], [-4.48, -8.42, 14.98], [-2.98, -0.09, 17.35], [-4.48, -6.32, 16.94], [-2.98, -6.32, 6.56], [-4.46, -0.0, 6.59], [-5.96, -0.0, 8.66], [-7.44, -6.32, 8.63], [-2.98, -6.32, 10.73], [-4.47, -0.0, 10.75], [-2.98, -8.42, 12.85], [-7.45, -6.32, 12.83], [-2.98, -6.32, 14.94], [-7.44, -8.42, 14.98], [-5.96, -0.05, 17.18], [-7.44, -6.32, 16.94], [-2.99, -6.33, 29.43], [-5.97, -6.33, 29.44], [-4.47, -4.92, 27.42], [-4.48, -7.73, 27.42], [-2.99, -6.33, 25.36], [-5.96, -6.33, 25.36], [-4.49, -4.93, 23.32], [-4.49, -7.73, 23.32], [-2.99, -6.33, 21.31], [-5.96, -6.33, 21.19], [-4.38, -4.79, 19.19], [-4.38, -7.86, 19.18], [-2.99, -0.71, 29.43], [-5.97, -0.71, 29.44], [-7.45, -7.73, 27.42], [-4.48, -2.11, 27.42], [-2.99, -0.72, 25.36], [-5.96, -0.72, 25.36], [-7.44, -7.73, 23.32], [-4.48, -2.12, 23.31], [-2.99, -0.71, 21.3], [-5.97, -0.71, 21.38], [-7.53, -7.86, 19.18], [-5.95, -1.92, 18.98], [-5.97, -3.52, 29.43], [-2.99, -3.52, 29.44], [-1.5, -2.11, 27.42], [-7.46, -4.92, 27.42], [-5.96, -3.52, 25.36], [-2.98, -3.52, 25.36], [-1.5, -2.12, 23.31], [-7.44, -4.93, 23.32], [-5.97, -3.52, 21.3], [-2.99, -3.53, 21.38], [-2.97, -2.3, 18.98], [-7.54, -4.79, 19.19]], "relaxed_positions_A": [[-5.95, -2.11, 6.56], [-4.46, -4.22, 6.59], [-5.96, -4.22, 8.66], [-4.47, -2.11, 8.63], [-5.96, -2.11, 10.73], [-4.47, -4.21, 10.75], [-5.96, -4.23, 12.86], [-4.47, -2.11, 12.79], [-5.96, -2.11, 14.86], [-4.48, -4.23, 15.0], [-5.96, -4.14, 17.36], [-4.47, -2.11, 16.79], [-2.98, -2.11, 6.56], [-7.44, -4.22, 6.59], [-2.98, -4.22, 8.66], [-1.49, -2.11, 8.63], [-2.98, -2.11, 10.73], [-7.45, -4.21, 10.75], [-2.98, -4.22, 12.86], [-1.49, -2.11, 12.79], [-2.98, -2.11, 14.86], [-7.44, -4.23, 14.99], [-2.98, -4.16, 17.19], [-1.49, -2.11, 16.79], [-5.95, -6.32, 6.56], [-1.49, -0.0, 6.59], [-2.98, -0.0, 8.66], [-4.47, -6.32, 8.63], [-5.96, -6.32, 10.73], [-1.49, -0.0, 10.75], [-5.96, -8.41, 12.86], [-4.47, -6.32, 12.84], [-5.96, -6.32, 14.98], [-4.48, -8.42, 14.99], [-2.97, -0.08, 17.36], [-4.46, -6.32, 16.95], [-2.98, -6.32, 6.56], [-4.46, -0.0, 6.59], [-5.96, -0.0, 8.66], [-7.44, -6.32, 8.63], [-2.98, -6.32, 10.73], [-4.47, -0.0, 10.75], [-2.98, -8.42, 12.86], [-7.44, -6.32, 12.84], [-2.98, -6.32, 14.96], [-7.43, -8.42, 14.99], [-5.95, -0.06, 17.19], [-7.45, -6.32, 16.95], [-2.99, -6.32, 29.5], [-5.97, -6.32, 29.52], [-4.47, -4.92, 27.5], [-4.48, -7.72, 27.5], [-2.99, -6.33, 25.43], [-5.96, -6.33, 25.43], [-4.48, -4.93, 23.39], [-4.49, -7.72, 23.39], [-2.98, -6.33, 21.36], [-5.96, -6.33, 21.22], [-4.38, -4.78, 19.22], [-4.37, -7.87, 19.22], [-2.99, -0.7, 29.5], [-5.97, -0.7, 29.52], [-7.45, -7.72, 27.5], [-4.48, -2.11, 27.5], [-2.99, -0.71, 25.43], [-5.96, -0.71, 25.43], [-7.44, -7.72, 23.39], [-4.47, -2.11, 23.38], [-2.99, -0.72, 21.35], [-5.96, -0.7, 21.4], [-7.54, -7.86, 19.22], [-5.95, -1.93, 19.0], [-5.97, -3.51, 29.5], [-2.99, -3.51, 29.52], [-1.49, -2.11, 27.5], [-7.46, -4.92, 27.5], [-5.96, -3.52, 25.43], [-2.98, -3.52, 25.43], [-1.5, -2.11, 23.38], [-7.44, -4.93, 23.39], [-5.96, -3.51, 21.35], [-2.99, -3.53, 21.4], [-2.97, -2.3, 19.0], [-7.55, -4.79, 19.22]], "largest_force_eV_per_A": 0.012}, "notes_on_the_results": {"warnings": ["The joined cell has rearranged, moving an atom of Al in ScAl₃ by 1.5 Å, and another search could end elsewhere."]}, "run_times": ["structure search with the learned potential PET-MAD and D3 (84 atoms): 97 s on 16 vCPUs (AMD EPYC).", "r²SCAN+rVV10 relaxation of a slab in our DFT code, 5 runs (36 to 84 atoms): 22 to 140 s each on 16 vCPUs (Intel Xeon).", "r²SCAN+rVV10 single point of a slab in our DFT code, 5 runs (36 to 84 atoms): 16 to 203 s each on 16 vCPUs (AMD EPYC, Intel Xeon)."]}